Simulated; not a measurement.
{"fragment": "SiI3N(C(CH3)(NCH3))(CH3)", "formula": "SiC4H9N2I3", "face": "ScSi(010)", "about": "Part of a network of reactions for the thermal atomic layer deposition of ScSi on itself. The slab was cut from the crystal at rev-vdW-DF2's lattice (a = 3.975, b = 9.870, c = 3.658 Å), and is 7.6 Å thick, with its lowest 50% of atoms held and Sc and Si outermost. In rev-vdW-DF2 it had the lowest surface energy of 26 endings of 9 low-index faces that aren't polar, each in its smallest cell, at chemical potentials midway between those of the film's equilibria with its two neighbouring solids. In rev-vdW-DF2's tests of this slab with Cl, CO and an adatom, a finer k-mesh than the energies' moved an energy of adsorption by up to 0.01 eV (0.6%), a wider cell (where the site was the same) by 0.007 eV (0.3%), and more held layers by 0.02 eV (1.1%), where the percentages are of those energies' mean size. Its low work function can bring the program's warning of density in the vacuum, but 7.5 Å more vacuum moved the energies of HN(CH₃)₂, CH₃ and Br by at most 0.001 eV (0.1% of their binding).", "method": "Plane-wave PAW DFT. rev-vdW-DF2 made the structures and vibrations, from starts that learned potentials proposed, and r²SCAN+rVV10, optB88-vdW and RPBE are single points on those structures. optB88-vdW is close kin to rev-vdW-DF2, so their agreement shows little, and RPBE has no dispersion, so it binds large fragments too weakly. A star marks what is adsorbed. Each fragment is alone in its cell on a clean face, where a film that grows is crowded and rough. Energies are electronic, with no zero-point energy unless they say so. The slab is Sc44Si44, with its lowest 44 atoms held, in a cell of 1.60 nm² by 27.5 Å, with a dipole correction. Its k-mesh is 2×2 shifted for structures and 2×2 shifted for energies, which are extrapolated from a Gaussian smearing of 0.2 eV. Each energy had a search for lower electronic states. rev-vdW-DF2's also tested for a magnet, and the other methods have spin only where it found one. Free molecules and solids were relaxed in rev-vdW-DF2 too, in cells and meshes of their own, and each method has one cutoff for them and the slab. Atoms count as bonded within 1.22 times the sum of their covalent radii plus 0.1 Å, and hollows of different stacking aren't told apart. Wavenumbers are with the slab held still, so by the reduced mass the stretch of a bond to one of its atoms is too low, by up to about half where that atom is much the lighter.", "search": "The learned potential PET-MAD relaxed 112 starts, which were made by bringing the free molecule down onto the face, so a form that lies behind a barrier isn't among them. It then tried 96 changes to the lowest. Another learned potential relaxed 144 more starts. DFT relaxed 4 of the proposed structures.", "known_errors": ["Against 9 binding energies of H, O and small molecules on Ru, Rh and Ir, derived from measurements, the mean absolute error was 0.33 eV (29% of the mean size) in rev-vdW-DF2, 0.49 (43%) in r²SCAN+rVV10, 0.33 (29%) in optB88-vdW and 0.29 (25%) in RPBE. In rev-vdW-DF2, all of them were too strong. RPBE's error is mostly that of NH₃ and two alkanes, which it binds too weakly or not at all. In rev-vdW-DF2, 7 differences between them of over 0.2 eV (0.61 on average) were 25% off, and 100% had the right sign. So rev-vdW-DF2 missed our pass mark (0.2 eV and 25%, with differences under 50% off and 85% right in sign). Trends between faces are barely tested. No measured case had a halogen, a precursor or a large ligand, or was on Mo or a compound.", "A random 75 early fragments were searched again, about three times as hard and from another seed. In rev-vdW-DF2 that found a state over 0.1 eV lower (3% of a mean formation energy) in 6 of them, by at most 0.8 eV. The larger ones among them had had about 50 to 65 starts on PET-MAD, where later ones have 112."], "first_starts_that_became_something_else_on_PET-MAD": {"SiN(C(CH3)(NCH3))(CH3)* + 3 I*": 77, "SiI2N(C(CH3)(NCH3))(CH3)* + I*": 22, "SiIN(C(CH3)(NCH3))(CH3)* + 2 I*": 8, "Me-amd* + 3 I* + Si*": 4}, "outcome": "No minimum was found in which it stays whole. In rev-vdW-DF2 the lowest of its starts relaxed to SiN(C(CH3)(NCH3))(CH3)* + 3 I*.", "run_times": ["a search for a fragment's poses with the learned potential PET-MAD (107 atoms): 2,645 s on 16 vCPUs (Intel Xeon).", "relaxations with a learned potential, and not DFT (107 atoms): 60 s on one shared H100.", "rev-vdW-DF2 relaxation of a slab, 5 runs (88 to 107 atoms): 95 to 2,673 s each on 16 vCPUs (AMD EPYC, Intel Xeon).", "rev-vdW-DF2 single point on a slab, with a search for lower electronic states, 2 runs (88 atoms): 34 to 303 s each on 16 vCPUs (AMD EPYC).", "r²SCAN+rVV10 single point on a slab, with a search for lower electronic states (88 atoms): 173 s on 16 vCPUs (Intel Xeon).", "optB88-vdW single point on a slab, with a search for lower electronic states (88 atoms): 49 s on 16 vCPUs (AMD EPYC).", "RPBE single point on a slab, with a search for lower electronic states (88 atoms): 48 s on 16 vCPUs (Intel Xeon)."]}